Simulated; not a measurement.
{"film": "amorphous InGaZnO₄", "defect": "one H in an oxygen vacancy", "method": "Plane-wave PAW DFT in VASP 6.6.1, with the potentials In_d, Ga_d_GW, Zn, O and H, at 450 eV, in a periodic amorphous cell of about 72 metal atoms, made self-consistent at the one k-point (¼, ¼, ¼). Each run begins with a rough one in PBEsol, which in a charged cell gives a BRMIX warning, as it starts from neutral atoms. Every run is a single point at a structure that r²SCAN relaxed in our DFT code, in a cell that a learned potential had quenched. A defect's structure is a minimum from a search about one site. It needn't be the lowest there, nor its charge the stable one. The cell has one defect for about 100 O, and a uniform background cancels any charge. Its O are matched to the perfect film's by the least movement, which also names any vacant site, and a distance from the defect is from the nearest of that site and its H. r²SCAN and LAK are meta-GGAs, and HSE06 is a screened hybrid. A quadrupole coupling, as NMR sees it, is C_Q = eQV_zz/h, where V_zz is the largest principal value in size of the electric field gradient at the nucleus, with the atoms at rest and no spin. η is that tensor's asymmetry, from 0 to 1, and near 1 the sign of C_Q means little. Q is 2.85783 for ²H, −25.58 for ¹⁷O, 772 for ¹¹⁵In, 107 for ⁷¹Ga and 122 for ⁶⁷Zn, in mb (Pyykkö, Mol. Phys. 116, 1328, 2018), the last good to 8%. The cores are frozen, so their polarisation is left out. The atoms described are any H, any hydroxyl's O, the nearest metal to any H on metal and, where electrons are trapped, the nearby metal or pair of metals whose spheres gain most s electrons in r²SCAN. Beside an H, those must also match the metals that hold the electrons in our DFT code. If that leaves no O or no metal, the most changed one is added, which is that within 4 Å whose 1s level the defect moves most, up or down. In, Ga and Zn count as bonded to O within 2.65, 2.35 and 2.5 Å, and to H within 2.45, 2.2 and 2.25, and H to O within 1.3.", "film's_making": "The film is modelled by 8 cubic, periodic and stoichiometric cells of 168 atoms, with no surface and no hydrogen of their own. A learned potential cooled each from a melt, at 10 K/ps from 1,900 to 700 K, at no pressure. r²SCAN relaxed the cells to zero pressure, though a cube keeps a shear stress of about 1 GPa, and aged them: it put a vacancy (neutral, and +2) or a proton at each O, or a hydride beside each metal atom, relaxed, undid that and relaxed again, and kept any form that was over 0.04 eV lower with no O–O or metal–metal bond. A wider search can still find lower ones. A sputtered or ALD film isn't made so, and its structure may differ.", "known_errors": "Against PySCF's r²SCAN with all electrons in 11 small molecules, the gradients at In, Ga and Zn were on average 10 to 12% too small with the usual potentials, and 2 to 4% with semicore ones, which free the next s and p shells. With either they were about 4% too small at O, and 3% too large at H. In four cells of amorphous InGaZnO₄, semicore potentials raised In's by 10%, Ga's by 9% and Zn's by 4%. No value here is corrected for that. In five defects' cells with the usual potentials, a cutoff of 600 eV or four k-points moved an element's in r²SCAN by under 1% on average. No larger cell was tried, and no second code has repeated a film.", "lab_check": "Against seven measured couplings of Zn, Ga and O in crystalline oxides and hydroxides, r²SCAN's median miss was 20%, which misses our bar of 15%, LAK's 20% and HSE06's 18%. r²SCAN's were 20 to 26% too small at three Ga, 43% at the one Zn, and up to 17% too large at three O. With semicore potentials, which we tried afterwards, its median miss was 18%. We found none at In or H, or in a film.", "series": "Quadrupole couplings: single H atoms in oxygen vacancies in amorphous InGaZnO₄", "cell": {"name": "cell 2, site 100", "atoms_with_no_defect": "In24 Ga24 Zn24 O96", "side_Å": 12.93, "film's_density_g/cm³": 5.84}, "charge": "−1", "hydrogen_is": "H on metal", "metals_about_the_vacant_site_in_the_perfect_film": "InGaZn", "atoms_within_4_Å_of_the_defect_or_described_below,_by_their_numbers_in_this_cell,_xyz_in_Å": "the vacant site: 0.48 -0.69 1.18; H 167: 0.00 0.00 0.00; In 7: -0.26 -0.21 2.73; In 1: -1.78 -0.02 -0.17; Zn 69: 1.52 -2.08 2.06; Ga 36: 1.98 0.74 0.65; O 91: 1.03 1.59 1.99; O 123: 1.61 1.95 -0.73; O 143: 2.53 -0.58 -0.59; O 164: -1.40 2.36 0.05; O 155: -1.66 -0.56 -2.25; O 139: 0.00 -3.41 2.26; O 136: -2.24 0.46 2.08; O 116: -2.48 -1.89 0.63; In 23: -0.28 2.69 -1.69; O 166: -0.06 -3.05 -0.96; In 18: 2.22 0.51 -2.37; O 117: 0.42 1.36 -3.12; O 118: 3.08 -1.88 3.24; In 3: -1.32 -3.67 0.60; O 153: 2.47 -3.62 1.08; O 81: 3.80 0.70 1.41; Zn 59: -1.00 -2.43 -2.47; O 120: -0.90 -1.45 4.56; In 2: -0.34 3.38 1.61; O 159: -0.09 1.30 4.41; O 140: -3.69 0.90 -0.95; Ga 46: 1.71 2.15 3.71", "about_this_form": ["In r²SCAN this form's highest filled level lies over the conduction edge or within 0.3 eV of it, so in a larger cell the band may take its electrons.", "Its H is bonded as at charge +1, and metals nearby trap the two further electrons. Except in Ga-rich films with no In, such forms nearly always lie over their site's form at +1 in HSE06, even with the Fermi level at the conduction edge."], "nuclei": [{"nucleus": "²H of atom 167", "is": "an H on metal", "neighbours_(and_how_many_O_each_metal_has)": "In at 1.79 Å (5 O); nearest O at 2.63 and 2.66 Å", "C_Q_MHz": {"r²SCAN": 0.058, "LAK": 0.061, "HSE06": 0.06}, "η": {"r²SCAN": 0.08, "LAK": 0.08, "HSE06": 0.08}}, {"nucleus": "¹⁷O of atom 143", "is": "the most changed O within 4 Å", "neighbours_(and_how_many_O_each_metal_has)": "Ga at 1.90 Å (4 O), In at 2.11 Å (5 O), In at 2.13 Å (5 O)", "from_the_defect_Å": 2.66, "in_the_perfect_film": "Ga at 1.97 Å (5 O), In at 2.07 Å (5 O), In at 2.08 Å (5 O)", "moved_from_there_Å": 0.1, "in_the_perfect_film_in_r²SCAN": {"C_Q_MHz": 3.5, "η": 0.49}, "C_Q_MHz": {"r²SCAN": 3.69, "LAK": 3.42, "HSE06": 3.83}, "η": {"r²SCAN": 0.58, "LAK": 0.6, "HSE06": 0.53}}, {"nucleus": "¹¹⁵In of atom 1", "is": "the nearest metal to an H on metal", "neighbours": "O at 2.15, 2.16, 2.25, 2.34 and 2.42 Å; H at 1.79 Å; nearest metal Zn at 3.06 Å", "from_the_defect_Å": 1.79, "in_the_perfect_film": "O at 2.09, 2.10, 2.23, 2.24 and 2.25 Å; nearest metal Zn at 3.02 Å", "moved_from_there_Å": 0.16, "in_the_perfect_film_in_r²SCAN": {"C_Q_MHz": 304, "η": 0.31}, "C_Q_MHz": {"r²SCAN": -223, "LAK": -223, "HSE06": -230}, "η": {"r²SCAN": 0.53, "LAK": 0.52, "HSE06": 0.55}}, {"nucleus": "¹¹⁵In of atom 7", "is": "a metal with a share of the trapped electrons", "neighbours": "O at 2.20, 2.26, 2.30 and 2.33 Å; nearest metal Zn at 2.67 Å", "from_the_defect_Å": 1.78, "in_the_perfect_film": "O at 2.09, 2.10, 2.10, 2.15 and 2.24 Å; nearest metal Zn at 2.92 Å", "moved_from_there_Å": 0.44, "s_electrons_gained_in_r²SCAN": 0.18, "in_the_perfect_film_in_r²SCAN": {"C_Q_MHz": -189, "η": 0.55}, "C_Q_MHz": {"r²SCAN": -289, "LAK": -303, "HSE06": -306}, "η": {"r²SCAN": 0.32, "LAK": 0.29, "HSE06": 0.29}}, {"nucleus": "⁶⁷Zn of atom 69", "is": "a metal with a share of the trapped electrons", "neighbours": "O at 1.96, 2.03 and 2.05 Å; nearest metal In at 2.67 Å", "from_the_defect_Å": 1.94, "in_the_perfect_film": "O at 1.93, 1.97, 1.98 and 2.01 Å; nearest metal Ga at 3.05 Å", "moved_from_there_Å": 0.2, "s_electrons_gained_in_r²SCAN": 0.06, "in_the_perfect_film_in_r²SCAN": {"C_Q_MHz": 22.0, "η": 0.23}, "C_Q_MHz": {"r²SCAN": 31.0, "LAK": 31.7, "HSE06": 31.6}, "η": {"r²SCAN": 0.18, "LAK": 0.15, "HSE06": 0.17}}], "other_atoms_within_4_Å": {"columns": "the atom (and its neighbours), its distance from the defect in Å, C_Q in MHz in the perfect film in r²SCAN, the same here in r²SCAN, LAK and HSE06, and η here in r²SCAN", "rows": ["Ga 36 (4 O, was 5 O) 2.14 10.2 29.4 29.6 30.3 0.84", "O 91 (In2Ga2) 2.48 2.03 3.25 3.16 3.44 0.91", "O 123 (In3Ga) 2.63 3.12 3.03 2.90 3.11 0.76", "O 164 (In4) 2.74 -2.32 2.92 2.75 3.03 0.48", "O 155 (InGaZn2) 2.85 -2.79 -1.26 -1.13 -1.40 0.10", "O 139 (In2Zn2) 2.97 -2.77 -2.88 -2.75 -3.07 0.48", "O 136 (In2GaZn) 3.09 -2.51 -3.39 -3.22 -3.50 0.29", "O 116 (In2Zn) 3.18 4.65 3.99 3.72 4.23 0.52", "In 23 (5 O) 3.18 -164 -155 -153 -164 0.45", "O 166 (In2Zn) 3.20 5.32 4.99 4.59 5.22 0.34", "In 18 (5 O) 3.29 184 -172 -171 -184 0.72", "O 117 (In2GaZn) 3.42 2.47 2.80 2.64 2.95 0.41", "O 118 (In2Zn) 3.52 5.15 4.68 4.33 4.91 0.08", "In 3 (6 O) 3.53 124 109 108 118 0.39", "O 153 (In2GaZn) 3.54 -2.27 -2.21 -2.13 -2.27 0.30", "O 81 (In2GaZn) 3.60 2.31 1.96 1.89 1.95 0.54", "Zn 59 (4 O) 3.61 19.7 20.2 20.4 20.5 0.59", "O 120 (InGaZn2, was InGaZn) 3.73 4.87 -2.16 -1.96 -2.34 0.80", "In 2 (6 O) 3.76 73 105 103 109 0.57", "O 159 (InGa2Zn) 3.83 -2.72 -3.05 -2.89 -3.21 0.70", "O 140 (In2GaZn) 3.91 -2.20 -2.22 -2.15 -2.28 0.39", "Ga 46 (5 O) 3.99 -21.8 -25.7 -25.9 -26.8 0.63"]}, "run_times": ["r²SCAN ground state, with core levels and field gradients, in VASP, 2 runs (168 atoms): 789 to 1,333 s each on 16 vCPUs (AMD EPYC).", "LAK ground state, with core levels and field gradients, in VASP (168 atoms): 924 s on 16 vCPUs (AMD EPYC).", "HSE06 ground state, with core levels and field gradients, in VASP (168 atoms): 2,755 s on 16 vCPUs (Intel Xeon)."]}